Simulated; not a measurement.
{"formula": "Bi4SnS7", "space_group": "P2_1/m", "property": "band gap under pressure", "method": {"name": "r²SCAN+rVV10, from cells of slightly less and more volume with the shape and atoms relaxed, at 0 K", "program": "dft", "known_error": "In our tests of r²SCAN on nine mostly stiff crystals without moments, the gap's dE/d ln V was on average 1.0 eV from the measured one and its dE/dP 7 meV per GPa, though a soft crystal's error per GPa can be many times that."}, "notes": ["Its molecules, chains or layers are only weakly bound to one another, so the modulus, and any slope per GPa, is rough.", "The remaining notes are on the crystal's structure and ground state.", "The ground state's two gaps alone don't show whether spin–orbit coupling has inverted the bands.", "Without spin–orbit coupling, the gap in r²SCAN+rVV10 of a compound of Pb, Bi or Po can be far wider than the real one, as it is in PbTe and Bi₂Te₃.", "With spin–orbit coupling a gap in r²SCAN+rVV10 is usually too narrow, unless the bands are inverted, so it needn't be nearer the real one than the gap without."], "caution": "Some of these results are doubtful; see the notes after them.", "values": {"gap_slope_with_pressure_meV_per_GPa": -40.7, "gap_slope_with_log_volume_eV": 1.22, "least_direct_gap_slope_with_log_volume_eV": 1.15, "hydrostatic_bulk_modulus_GPa": 29.9}, "structure": {"cell": {"a": 11.091, "b": 4.001, "c": 14.211, "beta": 104.75}, "sites": [["Bi", "2e", 0.0599, 0.25, 0.1145], ["Bi", "2e", 0.3306, 0.25, 0.5128], ["Bi", "2e", 0.3381, 0.25, 0.9486], ["Bi", "2e", 0.921, 0.25, 0.3683], ["Sn", "2e", 0.6111, 0.25, 0.7754], ["S", "2e", 0.0547, 0.25, 0.8218], ["S", "2e", 0.2396, 0.25, 0.2657], ["S", "2e", 0.252, 0.25, 0.6781], ["S", "2e", 0.5255, 0.25, 0.3992], ["S", "2e", 0.5179, 0.25, 0.1122], ["S", "2e", 0.7676, 0.25, 0.9565], ["S", "2e", 0.8853, 0.25, 0.5415]], "relaxed_in": "r²SCAN+rVV10", "starting_structure": "a guess, made by putting other elements into another crystal's structure, and relaxing or resizing it with learned potentials"}, "ground_state": {"method": "r²SCAN+rVV10", "program": "dft", "energy_above_hull_meV_per_atom": 26, "band_gap_eV": 0.84, "band_gap_with_spin_orbit_eV": 0.48, "magnetic_order": "none"}, "notes_on_the_results": {"notes": ["With 2% less and more volume (steps of 0.02 in ln V), and the shape and atoms relaxed, the pressure changes by +0.66 and −0.54 GPa, which is a bulk modulus of 29.9 GPa. Each 1% of volume changes a by 0.15%, b by 0.11% and c by 0.72%, and the angles too.", "The r²SCAN+rVV10 gap changes by −23 meV when squeezed and by +26 meV when stretched, so dE/d ln V is 1.22 eV and dE/dP is −40.7 meV per GPa.", "The least direct gap changes by −21 meV when squeezed and by +24 meV when stretched, so its dE/d ln V is 1.15 eV and its dE/dP is −38.3 meV per GPa.", "Spin–orbit coupling may invert the bands, and these values, which leave it out, could then be far off."]}, "run_times": {"this_property": ["r²SCAN+rVV10 relaxation in a fixed cell, 9 runs (24 atoms, 72 k-points): from 37 s (3 steps) to 91 s (6 steps) on 16 vCPUs (Intel Xeon), summing to 9.8 min.", "r²SCAN+rVV10 single point with band energies, 3 runs (24 atoms, 42 k-points): from 15 s (bands at 45 k-points) to 34 s (bands at 53 k-points) on 16 vCPUs (Intel Xeon), summing to 79 s.", "Together these used 3.0 vCPU-hours."]}}